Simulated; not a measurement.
{"formula": "La4Sb3", "space_group": "I-43d", "property": "electron–phonon coupling and superconductivity", "method": {"name": "Harmonic phonons and their coupling to the electrons by linear response in PBEsol, with spin–orbit coupling, and then the isotropic Eliashberg equations, with an assumed μ* of 0.13, the conventional value (arXiv:cond-mat/9604124), which we take at the phonons' root mean square energy", "program": "dft", "known_error": "In our tests on 11 heavy superconductors it gave 0.4 to 3.4 times the measured transition temperatures, and typically 0.8 times."}, "notes": ["The mesh of phonons stands for a supercell 17 Å wide. The electrons' smearing of 0.4 eV, with which the phonons were calculated, can hide a weak charge-density wave. For the sums over the Fermi surface, the phonons and their coupling were interpolated onto a much denser mesh.", "Spin fluctuations are left out, and if they are strong here they would lower the transition, or remove it.", "Our own script gets the gap at 0 K, which is Δ and not 2Δ, from the isotropic transition by Mitrović's fit, the coherence length from that gap, and the penetration depth from λ and the plasma energy, as means over directions for a crystal without defects.", "It's in PBEsol since we don't run r²SCAN's linear response with spin–orbit coupling."], "caution": "Some of these results are doubtful; see the notes after them.", "values": {"electron_phonon_coupling_lambda": 0.55, "lambda_by_the_element_that_moves": {"La": 0.34, "Sb": 0.22}, "three_lowest_branches_share_of_lambda_percent": 10, "most_strongly_coupled_share_of_the_zone_that_gives_half_of_lambda_percent": 48, "superconducting_temperature_K": 1.2, "superconducting_temperature_at_other_mu_star_K": {"0.10": 1.9, "0.16": 0.72}, "superconducting_temperature_anisotropic_K": 1.3, "superconducting_temperature_by_mcmillans_formula_K": 1.4, "superconducting_temperature_by_allen_and_dynes_formula_K": 1.4, "superconducting_gap_meV": 0.19, "gap_spread_percent": 23, "london_penetration_depth_nm": 120, "coherence_length_nm": 140, "sommerfeld_coefficient_with_phonon_enhancement_mJ_per_K2_per_mol_of_formula_units": 30, "states_of_both_spins_at_fermi_level_per_eV_per_atom": 1.17, "plasma_energy_eV": 2.0, "root_mean_square_fermi_speed_1e6_m_per_s": 0.2, "coupling_weighted_logarithmic_mean_phonon_energy_meV": 10, "coupling_weighted_root_mean_square_phonon_energy_meV": 11, "lambda_times_mean_square_phonon_energy_meV2": 71, "phonon_energy_below_which_half_of_lambda_lies_meV": 10, "highest_phonon_energy_meV": 18}, "measured": ["Measured: superconducting temperature 0.25 K (anti-Th3P4 type)."], "structure": {"cell": {"a": 9.675}, "sites": [["La", "16c", 0.0708, 0.0708, 0.0708], ["Sb", "12a", 0.375, 0, 0.25]], "relaxed_in": "r²SCAN+rVV10", "starting_structure": "a measured one from the Crystallography Open Database"}, "ground_state": {"method": "r²SCAN+rVV10", "program": "dft", "energy_above_hull_meV_per_atom": 0, "magnetic_order": "none"}, "notes_on_the_results": {"notes": ["The values aren't for the structure given, but for the one to which it relaxes again in PBEsol without dispersion forces or spin–orbit coupling, where its volume is 3.3% smaller.", "The anisotropic transition temperature is from equations that let the gap vary over the Fermi surface, and follow the density of states away from the Fermi level. At a quarter of that temperature, the middle 90% of the states at the Fermi level have gaps of 0.18 to 0.22 meV, a spread of 23% of their mean.", "With an eighth of the points on the mesh for the Fermi surface, λ comes out 3% lower, and the transition 0.2 K lower. The full mesh's density of states is within 3% of the converged one. The phonons' own mesh wasn't refined."]}, "run_times": {"this_property": ["PBEsol single point, 2 runs (14 atoms): 13 s (3×3×3 k-mesh) and 31 s (6×6×6 k-mesh) on 4 vCPUs (AMD EPYC).", "PBEsol relaxation (14 atoms, 5×5×5 k-mesh, 5 steps): 41 s on 4 vCPUs (AMD EPYC).", "PBEsol+SOC DFPT electron–phonon coupling with its ground state, Boltzmann resistivity and Eliashberg equations (14 atoms, 4×4×4 k-mesh, 2×2×2 q-mesh, 10×10×10 fine k- and q-mesh): 42 min on 60 vCPUs (Intel Xeon).", "Together these used 42 vCPU-hours."]}}